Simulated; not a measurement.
{"material": "amorphous SiO₂/largely crystalline HfO₂ with an oxide layer of 75% Mo and 25% Ge", "family": "dipole layers between amorphous silica and largely crystalline hafnia", "design": {"dopant": "Ge", "codopant": "Mo", "share": 75}, "added_cations_1e14_per_cm2": {"Ge": 1.81, "Mo": 5.44}, "method": "Learned potentials made this structure. NEP89 quenched the two films, and PET-MAD relaxed them, and then, with every mass set to 25 u, melted the middle of the stack at 5000 K, held it at 3200 K for 4.5 ps, cooled it to 1400 K in 9 ps and then to 100 K, and relaxed it. r²SCAN at 500 eV (PAW, Γ point, dipole correction) then relaxed it for up to 12 steps, towards 0.12 eV/Å. Atoms tagged 0 stayed where the potentials put them, and those tagged 2 moved as one body. The undoped stacks' and crystalline oxides' values were calculated beforehand in the DFT code, with the same PAW files. A threshold shift is the vacuum step of a blank, which is the same stack with a layer of HfO₂, less this stack's.", "check_against_measurements": "This method missed its check: for six elements, differences between mean shifts were 0.32 V off, where 0.25 was allowed and predicting no change gives 0.44. That supports a large change's direction, and not its size. The other quantities are unchecked. No measured shift was compared for Ge. No measured shift was compared for Mo.", "limits": "There is no silicon channel, gate metal or fixed charge, and the layer was put at the interface by hand. The potentials have no explicit long-range electrostatics. PET-MAD's energies favour large dipoles more than r²SCAN's do, so it probably exaggerates differences between layers. The slab's free faces can set its gap. The melt's height is fixed by an assumed volume for each oxide, which the added thickness mostly repeats.", "note": "This is one small glass. Its step scatters from glass to glass by 0.6 to 1.2 V, depending on the layer, so only the mean of many is a prediction. A state's shares are as the DFT code divides it among the atoms, and another division would give other shares.", "zero_of_the_shifts": "The blank only adds HfO₂ to HfO₂, which should shift nothing, yet its vacuum step lies 0.26 ± 0.05 V from that of the stack with no layer, for an unknown cause. So the zero of these shifts is unsure by about that much, and those from the blank were mostly more negative than the measured ones. This layer's mean shift is negative from the blank and positive from the stack with no layer, so the calculation doesn't show which way it moves a threshold.", "threshold_shift_of_all_cells_V": {"mean": -0.179, "standard_error": 0.084, "cells": 123, "mean_from_the_stack_with_no_layer": 0.086}, "r2SCAN": {"vacuum_step_hafnia_less_silica_eV": -0.13, "slab_gap_eV": 1.62, "highest_filled_state_shares": {"O": 0.96, "Si": 0.0, "Hf": 0.04, "Ge": 0.0, "Mo": 0.0}, "lowest_empty_state_shares": {"O": 0.38, "Si": 0.02, "Hf": 0.0, "Ge": 0.01, "Mo": 0.59}, "threshold_shift_V": -1.363, "largest_force_left_eV_per_angstrom": 0.067, "dopants": {"Ge": {"effective_coordination_number": 4.2, "oxygen_bond_angstrom": 1.779, "share_of_its_oxygens_on_Si": 0.11, "share_of_its_oxygens_on_Hf": 0.33}, "Mo": {"effective_coordination_number": 4.42, "oxygen_bond_angstrom": 1.816, "share_of_its_oxygens_on_Si": 0.15, "share_of_its_oxygens_on_Hf": 0.38}}, "Si_O_Si_bridges": 45, "oxygens_on_one_Si": 6, "O_O_bonds": 0}, "HSE06_on_that_structure": {"vacuum_step_hafnia_less_silica_eV": -0.167, "slab_gap_eV": 2.589}, "structure_from_the_learned_potentials": {"cell_angstrom": [10.5, 10.5, 30.0], "elements": "O Si Si O O Si Si O O Si O O Si O O O O O Si O O O O O O O O O Si O O Si O O O Si Si O O O Si O O O Si O O Si O O Si Si Si O Si O O O O Si O O Si Si Si O Si Si O O O O Hf Hf O Hf Hf O O O Hf Hf O O O O O O O O O O Hf O O O Hf Hf Hf O O O O O O Hf O Hf O O O O O O O O O Hf Hf Hf O O O Hf O O O Hf O O Hf Hf Hf O O Hf O O Hf O O Hf O Hf O O O O O Ge O Mo Mo O O O O O O Ge O O O O O Mo O O O Mo Mo O O Mo", "tags": "100010111110100100110000101010101110111100001000010111000110101000100110121112112212122212122221121221112221121211222221211111121211212222111122111111111111111111111111111111", "positions_angstrom": [[10.495, 0.127, 9.735], [2.773, 7.508, 5.905], [5.548, 6.995, 6.709], [3.584, 1.217, 7.65], [2.735, 1.725, 10.199], [3.217, 6.475, 8.415], [10.361, 5.072, 10.434], [2.581, 2.66, 12.794], [3.891, 9.985, 9.626], [4.308, 9.449, 11.121], [8.279, 2.312, 9.353], [2.497, 7.604, 7.504], [2.772, 1.393, 11.79], [8.548, 8.969, 5.747], [0.393, 4.509, 6.484], [1.51, 0.432, 12.049], [6.854, 7.806, 7.221], [10.115, 5.268, 8.847], [3.859, 1.078, 9.213], [4.816, 2.734, 12.076], [9.142, 8.653, 8.317], [6.147, 5.694, 5.948], [2.276, 0.732, 5.518], [8.913, 0.657, 7.284], [1.368, 4.542, 10.643], [10.33, 0.14, 5.14], [4.071, 0.365, 12.028], [8.212, 4.478, 7.191], [0.093, 0.15, 11.371], [4.796, 1.503, 5.368], [9.373, 3.963, 11.014], [2.027, 4.667, 6.437], [2.982, 6.576, 10.007], [8.318, 8.15, 10.645], [5.205, 1.966, 9.511], [0.05, 9.358, 8.738], [5.277, 3.594, 9.353], [3.68, 8.499, 12.264], [7.677, 10.153, 12.185], [5.817, 8.929, 10.907], [6.69, 4.342, 6.648], [7.545, 0.778, 5.024], [4.416, 7.71, 5.753], [2.776, 3.269, 6.028], [7.335, 9.438, 10.752], [5.593, 3.934, 7.79], [2.401, 5.958, 5.47], [9.656, 5.201, 7.299], [9.346, 6.672, 6.688], [9.663, 1.431, 11.646], [8.824, 0.057, 5.752], [2.866, 5.097, 10.688], [9.913, 7.939, 10.957], [10.12, 6.396, 11.349], [1.202, 10.078, 5.845], [2.55, 5.073, 7.926], [4.798, 6.534, 8.069], [3.339, 5.126, 12.237], [3.859, 4.165, 9.832], [6.364, 1.635, 5.781], [7.48, 2.551, 12.012], [6.475, 1.238, 7.363], [8.708, 2.514, 10.941], [3.366, 1.736, 6.134], [7.773, 1.135, 8.346], [0.888, 9.844, 7.436], [6.231, 3.539, 11.957], [8.456, 7.984, 7.013], [6.737, 3.186, 5.536], [4.672, 8.395, 15.514], [7.448, 10.449, 9.481], [1.851, 8.677, 5.252], [4.569, 3.121, 20.828], [4.555, 2.239, 24.55], [0.893, 1.726, 15.474], [6.286, 0.557, 19.573], [1.077, 8.491, 20.864], [2.804, 1.09, 24.974], [2.786, 9.846, 21.285], [4.546, 7.017, 19.345], [2.802, 10.156, 23.447], [6.307, 10.155, 23.445], [8.041, 9.773, 19.363], [4.555, 3.492, 22.969], [8.034, 4.645, 19.446], [6.307, 8.782, 24.915], [9.805, 8.781, 24.927], [8.066, 8.744, 22.964], [8.01, 1.752, 19.277], [2.803, 6.343, 24.976], [6.308, 9.878, 21.299], [4.555, 0.767, 23.16], [9.802, 4.901, 23.451], [8.054, 6.02, 23.156], [6.306, 1.09, 24.974], [9.801, 2.159, 21.04], [8.023, 8.548, 20.881], [4.554, 7.489, 24.547], [2.871, 5.837, 19.677], [1.047, 8.743, 22.964], [8.057, 3.494, 22.967], [9.799, 9.904, 21.295], [8.176, 7.039, 19.348], [4.548, 9.776, 19.367], [1.054, 0.77, 23.158], [2.801, 4.903, 23.454], [4.553, 6.017, 23.161], [1.136, 3.107, 20.782], [6.293, 4.622, 21.313], [6.306, 3.531, 24.922], [2.825, 2.028, 20.993], [8.057, 0.77, 23.155], [2.453, 3.203, 17.012], [9.74, 7.362, 21.154], [1.054, 3.492, 22.971], [2.8, 8.782, 24.915], [6.304, 6.342, 24.974], [8.057, 2.237, 24.549], [6.304, 4.904, 23.451], [6.232, 5.852, 19.672], [4.556, 8.742, 22.964], [5.264, 4.428, 16.861], [2.79, 7.333, 21.077], [4.076, 9.588, 13.967], [6.335, 7.333, 21.047], [6.313, 2.042, 21.105], [1.047, 9.718, 19.331], [8.056, 7.489, 24.547], [6.536, 7.315, 17.354], [9.8, 3.529, 24.925], [9.792, 0.595, 19.56], [2.825, 0.573, 19.402], [1.051, 7.49, 24.548], [2.761, 4.589, 21.307], [9.801, 6.338, 24.976], [9.805, 10.151, 23.449], [9.804, 1.086, 24.976], [1.052, 6.018, 23.16], [4.518, 8.468, 20.839], [9.852, 3.024, 17.126], [0.892, 4.856, 15.747], [8.009, 3.134, 20.799], [2.804, 3.532, 24.926], [1.054, 2.236, 24.553], [9.692, 0.292, 17.398], [0.15, 9.559, 15.17], [2.882, 0.347, 14.678], [6.274, 10.128, 17.304], [3.815, 2.819, 15.051], [7.422, 10.234, 13.896], [5.757, 0.082, 14.172], [10.049, 0.526, 15.709], [9.632, 6.0, 19.739], [5.844, 4.432, 13.28], [8.533, 0.866, 14.64], [7.556, 8.791, 14.985], [1.017, 1.709, 19.274], [0.52, 8.166, 9.749], [1.364, 4.318, 19.129], [2.641, 1.557, 15.972], [9.907, 4.758, 21.139], [2.901, 0.597, 17.364], [9.951, 5.618, 17.949], [6.314, 4.211, 10.462], [3.714, 5.308, 14.705], [3.656, 4.605, 16.402], [0.9, 6.788, 19.561], [2.926, 5.793, 17.482], [4.581, 4.564, 19.436], [3.962, 3.827, 13.423], [6.263, 8.676, 16.359], [10.222, 9.177, 11.978], [4.633, 1.769, 19.261], [0.552, 4.207, 17.287]]}, "structure_after_r2SCAN": {"cell_angstrom": [10.5, 10.5, 30.0], "elements": "O Si Si O O Si Si O O Si O O Si O O O O O Si O O O O O O O O O Si O O Si O O O Si Si O O O Si O O O Si O O Si O O Si Si Si O Si O O O O Si O O Si Si Si O Si Si O O O O Hf Hf O Hf Hf O O O Hf Hf O O O O O O O O O O Hf O O O Hf Hf Hf O O O O O O Hf O Hf O O O O O O O O O Hf Hf Hf O O O Hf O O O Hf O O Hf Hf Hf O O Hf O O Hf O O Hf O Hf O O O O O Ge O Mo Mo O O O O O O Ge O O O O O Mo O O O Mo Mo O O Mo", "tags": "100010111110100100110000101010101110111100001000010111000110101000100110121112112212122212122221121221112221121211222221211111121211212222111122111111111111111111111111111111", "positions_angstrom": [[10.547, 0.127, 9.732], [2.773, 7.508, 5.905], [5.548, 6.995, 6.709], [3.584, 1.217, 7.65], [2.747, 1.786, 10.193], [3.217, 6.475, 8.415], [10.382, 5.08, 10.433], [2.621, 2.772, 12.78], [3.894, 10.025, 9.635], [4.324, 9.518, 11.134], [8.292, 2.312, 9.344], [2.497, 7.604, 7.504], [2.817, 1.488, 11.797], [8.548, 8.969, 5.747], [0.393, 4.509, 6.484], [1.547, 0.522, 12.055], [6.854, 7.806, 7.221], [10.115, 5.268, 8.847], [3.86, 1.114, 9.218], [4.831, 2.799, 12.047], [9.142, 8.653, 8.317], [6.147, 5.694, 5.948], [2.276, 0.732, 5.518], [8.913, 0.657, 7.284], [1.39, 4.565, 10.634], [10.33, 0.14, 5.14], [4.102, 0.445, 12.014], [8.212, 4.478, 7.191], [0.148, 0.177, 11.369], [4.796, 1.503, 5.368], [9.398, 3.966, 11.004], [2.027, 4.667, 6.437], [2.974, 6.609, 9.997], [8.35, 8.183, 10.667], [5.213, 1.992, 9.506], [0.05, 9.358, 8.738], [5.286, 3.621, 9.359], [3.67, 8.582, 12.264], [7.73, 10.179, 12.184], [5.83, 8.979, 10.922], [6.69, 4.342, 6.648], [7.545, 0.778, 5.024], [4.416, 7.71, 5.753], [2.776, 3.269, 6.028], [7.354, 9.465, 10.768], [5.593, 3.934, 7.79], [2.401, 5.958, 5.47], [9.656, 5.201, 7.299], [9.346, 6.672, 6.688], [9.683, 1.435, 11.623], [8.824, 0.057, 5.752], [2.881, 5.14, 10.7], [9.943, 7.953, 10.966], [10.136, 6.406, 11.346], [1.202, 10.078, 5.845], [2.55, 5.073, 7.926], [4.798, 6.534, 8.069], [3.359, 5.226, 12.231], [3.884, 4.223, 9.835], [6.364, 1.635, 5.781], [7.496, 2.568, 12.0], [6.475, 1.238, 7.363], [8.726, 2.522, 10.933], [3.366, 1.736, 6.134], [7.773, 1.135, 8.346], [0.888, 9.844, 7.436], [6.257, 3.568, 11.936], [8.456, 7.984, 7.013], [6.737, 3.186, 5.536], [4.653, 8.489, 15.503], [7.464, 10.454, 9.477], [1.851, 8.677, 5.252], [4.566, 3.305, 20.762], [4.547, 2.403, 24.482], [0.921, 1.845, 15.416], [6.279, 0.752, 19.527], [1.064, 8.65, 20.799], [2.796, 1.255, 24.906], [2.775, 10.013, 21.208], [4.542, 7.208, 19.277], [2.794, 10.321, 23.379], [6.299, 10.319, 23.377], [8.03, 9.968, 19.302], [4.546, 3.656, 22.9], [8.081, 4.856, 19.378], [6.299, 8.946, 24.847], [9.797, 8.946, 24.858], [8.057, 8.908, 22.895], [8.003, 1.957, 19.207], [2.794, 6.508, 24.907], [6.304, 10.043, 21.23], [4.547, 0.932, 23.091], [9.794, 5.066, 23.383], [8.046, 6.184, 23.087], [6.297, 1.254, 24.905], [9.787, 2.327, 20.989], [8.012, 8.73, 20.815], [4.546, 7.654, 24.479], [2.871, 6.024, 19.617], [1.038, 8.908, 22.895], [8.049, 3.658, 22.898], [9.786, 10.057, 21.226], [8.184, 7.24, 19.282], [4.557, 9.963, 19.315], [1.045, 0.935, 23.09], [2.793, 5.067, 23.385], [4.545, 6.181, 23.092], [1.128, 3.278, 20.734], [6.306, 4.784, 21.22], [6.298, 3.696, 24.853], [2.824, 2.204, 20.95], [8.048, 0.935, 23.087], [2.523, 3.32, 16.97], [9.723, 7.502, 21.102], [1.045, 3.657, 22.903], [2.792, 8.947, 24.847], [6.296, 6.506, 24.906], [8.048, 2.402, 24.481], [6.296, 5.068, 23.382], [6.235, 6.054, 19.595], [4.547, 8.906, 22.895], [5.239, 4.585, 16.83], [2.785, 7.506, 21.014], [4.063, 9.673, 13.974], [6.33, 7.502, 20.983], [6.305, 2.212, 21.042], [1.024, 9.883, 19.277], [8.048, 7.654, 24.478], [6.514, 7.395, 17.345], [9.792, 3.694, 24.857], [9.785, 0.776, 19.519], [2.818, 0.743, 19.388], [1.043, 7.655, 24.48], [2.739, 4.76, 21.226], [9.793, 6.502, 24.908], [9.796, 10.316, 23.381], [9.796, 1.251, 24.908], [1.044, 6.182, 23.092], [4.517, 8.646, 20.777], [9.915, 3.207, 17.084], [1.047, 4.953, 15.677], [8.002, 3.318, 20.734], [2.796, 3.697, 24.858], [1.045, 2.401, 24.485], [9.695, 0.46, 17.353], [0.209, 9.657, 15.193], [2.965, 0.536, 14.649], [6.272, 10.21, 17.246], [3.905, 2.937, 14.985], [7.448, 10.288, 13.891], [5.775, 0.126, 14.12], [10.087, 0.639, 15.673], [9.623, 6.182, 19.689], [5.878, 4.48, 13.25], [8.572, 0.936, 14.586], [7.57, 8.85, 14.972], [1.017, 1.882, 19.237], [0.523, 8.157, 9.731], [1.36, 4.483, 19.038], [2.652, 1.695, 15.975], [9.928, 4.924, 21.066], [2.879, 0.691, 17.333], [9.946, 5.857, 17.822], [6.352, 4.234, 10.438], [3.753, 5.399, 14.641], [3.63, 4.756, 16.378], [0.889, 6.956, 19.497], [2.92, 5.983, 17.425], [4.575, 4.756, 19.376], [4.013, 3.929, 13.422], [6.256, 8.749, 16.332], [10.304, 9.193, 11.97], [4.617, 1.961, 19.194], [0.534, 4.466, 17.247]]}, "run_times": ["melt and quench of 2 cells with the learned potential PET-MAD, 64 runs (174 atoms): 3,781 to 7,024 s each on 4 vCPUs (AMD EPYC, Intel Xeon).", "r²SCAN relaxation, 128 runs (174 atoms): 132 to 1,080 s each on 16 vCPUs (AMD EPYC, Intel Xeon).", "HSE06 single point, 3 runs (174 atoms): 662 to 1,084 s each on 16 vCPUs (AMD EPYC, Intel Xeon)."]}